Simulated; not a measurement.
{"material": "Fd-3m La₂Hf₂O₇(110) on Fm-3m Pt(110)", "what": "A dielectric film's permittivity, and the inverse capacitance of its ideal interface, calculated in r²SCAN+rVV10", "check_against_measurements": "The interface capacitance from this method failed its check against measurements, so it is only an ideal, abrupt interface's and shouldn't be taken for a real device's. On six measured capacitors it did worse than guessing, being about 60 m²/F too low for two of amorphous Al₂O₃, for which sapphire stood in, and from 7 too low to 9 too high for the others. The permittivities were far better than guessing, but also missed the bars that were set beforehand: the static one through a few crystals with soft modes, and the electronic one narrowly.", "cell": {"method": "Both lattices are from r²SCAN+rVV10 in VASP, and the electrode is strained to fit the film. This is the pair's smallest fit, whose faces needn't be those that would grow. The learned potential PET-MAD, with D3's dispersion, relaxed 32 placings and chose the endings and how the two lie. r²SCAN+rVV10 in our DFT code then relaxed the stack to 0.01 eV/Å, within any symmetry that it nearly had, and with the electrode's last 3 Å held where that potential left it. The DFT runs have no spin. It wasn't searched for unstable modes, and nothing tests whether the two would react.", "film": {"bulk_lattice_lengths_A": [10.736, 10.736, 10.736], "atoms": 132, "thickness_between_outer_atoms_A": 23.0, "plane_at_the_interface_before_relaxing": "1 La and 1 Hf and 2 O"}, "electrode": {"bulk_lattice_lengths_A": [3.935, 3.935, 3.935], "atoms": 56, "thickness_between_outer_atoms_A": 8.8, "plane_at_the_interface_before_relaxing": "8 Pt", "strain_in_the_plane": "−3.5% and −3.5%"}, "shortest_distance_across": "2.03 Å, from the electrode's Pt to the film's O"}, "definitions": "The permittivity is along the film's normal. For a film of thickness t, 1/C per area is t/(ε ε₀) plus this one interface's inverse capacitance, and a capacitor's other interface adds its own. t counts from where the film would begin if all its atoms had the density of its middle, and each Å by which that plane is moved into the film adds 11.29/ε m²/F. A negative value only means that the film acts thinner than t. The added oxide thickness is the same quantity in Å of SiO₂. The electrode's imperfect screening is included. A small part of that, the Fermi level's rise within its bands, was worked out from its levels outside the program. Here t counts from 1.82 Å above the electrode's highest atom. Our DFT code's own output counts t from the input's dielectric_boundary, midway between the two sides, and lacks that small part, so it prints another value.", "with_relaxed_ions": {"method": "r²SCAN+rVV10, on 4×3 k-points with 0.15 eV of Gaussian smearing. A charged sheet over the film draws in 3×10¹² electrons per cm², and the values come from a straight line through the potential's change in the film. The ions relax in its field, at 0 K, with the film free along its normal and in shear but clamped in its plane. Constant forces cancel those that the first relaxation left.", "program": "Our DFT code (PAW, 500 eV)", "known_error": "The permittivity was a median of 4% from measurements at room temperature, on 39 crystals, but four of the five measured above 30 came out 18 to 110% too high. The inverse capacitance failed its check, and in trials on about 40 stacks a thicker film, a tighter relaxation or an electrode's finer k-mesh moved it by up to 0.8 m²/F, but for one that then fell into another structure.", "errors_from_the_lines_bend_and_any_leak_alone": {"permittivity": 0.2, "inverse_capacitance_m2_per_F": 0.06}, "static_permittivity": 25.1, "inverse_interface_capacitance_m2_per_F": 2.5, "added_oxide_thickness_A": 0.9}, "with_frozen_ions": {"method": "r²SCAN+rVV10, on 4×3 k-points with 0.15 eV of Gaussian smearing. A charged sheet over the film draws in 3×10¹² electrons per cm², and the values come from a straight line through the potential's change in the film. The ions are frozen.", "program": "Our DFT code (PAW, 500 eV)", "known_error": "The permittivity was 5% too high on average, against 36 measured crystals. This inverse capacitance wasn't compared with measurements. A k-mesh twice as fine moved it by up to 0.3 m²/F on ten electrodes. VASP repeated it within 0.5 on five of the six stacks that had a value in both codes.", "errors_from_the_lines_bend_and_any_leak_alone": {"permittivity": 0.01, "inverse_capacitance_m2_per_F": 0.1}, "electronic_permittivity": 4.33, "inverse_interface_capacitance_m2_per_F": 3.5, "added_oxide_thickness_A": 1.2}, "bulk_crystal": {"method": "The dielectric response of the film's bulk crystal in r²SCAN+rVV10, along the film's normal, at 0 K and in a fixed cell", "program": "our DFT code", "known_error": "Against measurements, the electronic value was 5% too high on average (41 crystals). The static one was a median of 5% off (43), but up to 60% too high where a mode is soft, and over three times too high in rutile.", "pressure_at_this_lattice_GPa": 0.4, "static_permittivity": 24.9, "electronic_permittivity": 4.33}, "structure": {"about": "As relaxed above. The first 132 atoms are the film's.", "cell_in_the_plane_A": [[7.592, 0.0], [0.0, 10.736]], "symbols": "O O La Hf O O La La Hf Hf O O O O O O O O O O La La Hf Hf O O O O La La Hf Hf O O O O O O O O O O La La Hf Hf O O O O La La Hf Hf O O O O O O O O O O La La Hf Hf O O O O La La Hf Hf O O O O O O O O O O La La Hf Hf O O O O La La Hf Hf O O O O O O O O O O La La Hf Hf O O O O La La Hf Hf O O O O O O O O La Hf O O Pt Pt Pt Pt Pt Pt Pt Pt Pt Pt Pt Pt Pt Pt Pt Pt Pt Pt Pt Pt Pt Pt Pt Pt Pt Pt Pt Pt Pt Pt Pt Pt Pt Pt Pt Pt Pt Pt Pt Pt Pt Pt Pt Pt Pt Pt Pt Pt Pt Pt Pt Pt Pt Pt Pt Pt", "positions_A": "2.10 2.76 39.54; 5.49 2.76 39.54; 7.59 4.21 39.34; 3.80 3.87 39.20; 5.27 5.38 39.01; 2.32 5.38 39.01; 5.71 1.37 37.56; 1.88 1.37 37.56; 5.61 6.55 37.38; 1.98 6.55 37.38; 7.59 2.93 37.50; 3.80 0.15 37.50; 3.80 7.46 37.46; 0.00 6.10 37.74; 3.80 3.21 37.39; 0.00 10.58 37.49; 5.39 5.31 35.88; 6.06 8.07 36.07; 1.53 8.07 36.07; 2.20 5.31 35.88; 3.80 9.37 35.82; 7.59 3.87 35.43; 3.80 3.95 35.45; 7.59 9.48 35.76; 2.24 2.67 35.20; 1.57 10.70 35.21; 6.02 10.70 35.21; 5.36 2.67 35.20; 1.87 6.79 33.67; 5.72 6.79 33.67; 1.90 1.28 33.66; 5.69 1.28 33.66; 3.80 8.09 33.76; 7.59 5.40 33.67; 7.59 2.18 33.67; 3.80 0.51 33.62; 7.59 8.55 33.74; 3.80 4.92 33.66; 1.56 10.72 32.10; 2.23 2.68 32.12; 5.36 2.68 32.12; 6.03 10.72 32.10; 7.59 4.06 31.74; 3.80 9.42 31.84; 0.00 9.37 31.82; 3.80 4.01 31.76; 6.04 8.03 31.47; 5.36 5.37 31.43; 2.23 5.37 31.43; 1.55 8.03 31.47; 5.69 1.34 29.89; 1.90 1.34 29.89; 5.69 6.71 29.88; 1.90 6.71 29.88; 7.59 2.69 29.87; 3.80 10.73 29.91; 3.80 7.58 29.89; 0.00 5.85 29.88; 3.80 3.16 29.87; 0.00 10.24 29.90; 5.35 5.37 28.32; 6.03 8.05 28.33; 1.56 8.05 28.33; 2.24 5.37 28.32; 3.80 9.38 28.01; 0.00 4.01 27.96; 3.80 4.03 27.97; 0.00 9.40 27.99; 2.23 2.69 27.64; 1.56 10.74 27.65; 6.03 10.74 27.65; 5.36 2.69 27.64; 1.90 6.71 26.08; 5.69 6.71 26.08; 1.89 1.34 26.09; 5.70 1.34 26.09; 3.80 8.05 26.10; 0.00 5.36 26.07; 0.00 2.20 26.08; 3.80 0.48 26.08; 0.00 8.54 26.08; 3.80 4.87 26.07; 1.55 0.00 24.52; 2.24 2.67 24.51; 5.35 2.67 24.51; 6.04 0.00 24.52; 0.00 4.04 24.14; 3.80 9.42 24.22; 0.00 9.39 24.18; 3.80 4.01 24.16; 6.03 8.05 23.85; 5.36 5.36 23.87; 2.23 5.36 23.87; 1.57 8.05 23.85; 5.68 1.38 22.31; 1.91 1.38 22.31; 5.70 6.66 22.31; 1.89 6.66 22.31; 7.59 2.69 22.24; 3.80 0.01 22.31; 3.80 7.55 22.29; 7.59 5.86 22.35; 3.80 3.16 22.25; 0.00 10.27 22.27; 5.37 5.32 20.78; 6.05 8.02 20.75; 1.54 8.02 20.75; 2.22 5.32 20.78; 3.80 9.24 20.51; 0.00 3.99 20.21; 3.80 4.09 20.27; 0.00 9.31 20.42; 2.25 2.70 19.94; 1.61 10.70 20.04; 5.98 10.70 20.04; 5.34 2.70 19.94; 1.94 6.63 18.44; 5.65 6.63 18.44; 1.83 1.25 18.59; 5.76 1.25 18.59; 3.80 8.17 18.54; 0.00 5.48 18.56; 7.59 2.11 18.52; 3.80 0.75 18.26; 7.59 8.69 18.49; 3.80 5.13 18.52; 1.46 0.06 16.91; 6.13 0.06 16.91; 3.80 9.60 16.68; 7.59 9.30 16.58; 5.87 8.10 16.57; 1.72 8.10 16.57; 5.69 5.52 6.00; 0.00 4.18 7.34; 5.69 2.84 8.87; 7.59 4.18 10.32; 5.68 2.86 11.79; 7.59 4.17 13.32; 5.70 2.85 14.72; 1.90 5.52 6.00; 3.80 4.18 7.34; 1.90 2.84 8.87; 3.80 4.18 10.32; 1.91 2.86 11.79; 3.80 4.16 13.33; 1.89 2.85 14.72; 5.69 8.20 6.00; 0.00 6.86 7.34; 5.69 5.52 8.87; 7.59 6.88 10.33; 5.69 5.51 11.77; 7.59 6.78 13.26; 5.69 5.48 14.67; 1.90 8.20 6.00; 3.80 6.86 7.34; 1.90 5.52 8.87; 3.80 6.88 10.34; 1.90 5.51 11.77; 3.80 6.80 13.30; 1.90 5.48 14.67; 5.69 0.15 6.00; 0.00 9.55 7.34; 5.69 8.21 8.87; 7.59 9.56 10.37; 5.68 8.21 11.86; 7.59 9.58 13.28; 5.72 8.16 14.55; 1.90 0.15 6.00; 3.80 9.55 7.34; 1.90 8.21 8.87; 3.80 9.56 10.37; 1.91 8.21 11.86; 3.80 9.59 13.34; 1.87 8.16 14.55; 5.69 2.84 6.00; 0.00 1.49 7.34; 5.69 0.16 8.87; 7.59 1.49 10.36; 5.68 0.19 11.91; 7.59 1.57 13.31; 5.76 0.21 14.78; 1.90 2.84 6.00; 3.80 1.49 7.34; 1.90 0.16 8.87; 3.80 1.49 10.36; 1.91 0.19 11.91; 3.80 1.53 13.42; 1.84 0.21 14.78"}, "run_times": ["structure search with the learned potential PET-MAD and D3 (188 atoms): 498 s on 16 vCPUs (AMD EPYC).", "r²SCAN+rVV10 relaxation of the stack in our DFT code, with no result: 327 s on 16 vCPUs (AMD EPYC).", "r²SCAN+rVV10 relaxation of the stack in our DFT code (188 atoms): 910 s on 32 vCPUs (AMD EPYC).", "r²SCAN+rVV10 gating of the stack with frozen ions in our DFT code (188 atoms): 1,434 s on 32 vCPUs (AMD EPYC).", "r²SCAN+rVV10 gating of the stack with relaxed ions in our DFT code (188 atoms): 5,076 s on 60 vCPUs (Intel Xeon).", "r²SCAN+rVV10 dielectric response of the bulk crystal in our DFT code (22 atoms): 177 s on 16 vCPUs (AMD EPYC)."]}